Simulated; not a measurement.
{"formula": "V3CrAl2C2", "space_group": "P3m1", "property": "magnetic moments under pressure", "method": {"name": "r²SCAN, from cells of slightly less and more volume with the shape and atoms relaxed, at 0 K", "program": "dft", "known_error": "In our tests of r²SCAN on three strongly magnetic metals, the net moment's fall with pressure was within 12% of the measured one in two of them, but three times too small in YFe₂, and in 29 crystals whose d ln m/d ln V was 1 or more, another meta-GGA found no magnetic order in half, and typically differed by a factor of two in the rest."}, "notes": ["The remaining notes are on the crystal's structure and ground state.", "r²SCAN puts the magnetic metals Cr, Fe and Co too low in energy beside many of their compounds, so one that has been made can seem unstable, most of all where that element is among its competing phases.", "r²SCAN can give a metal moments that are too large, or that the real one lacks, and can choose the wrong order."], "caution": "The crystal's structure or ground state is in some doubt; see the notes after the results.", "values": {"log_moment_slope_with_log_volume": 3.41, "hydrostatic_bulk_modulus_GPa": 172}, "structure": {"cell": {"a": 2.879, "c": 13.08}, "sites": [["V", "1a", 0, 0, 0], ["V", "1a", 0, 0, 0.3298], ["V", "1b", "1/3", "2/3", 0.5025], ["Cr", "1b", "1/3", "2/3", 0.8311], ["Al", "1a", 0, 0, 0.6678], ["Al", "1b", "1/3", "2/3", 0.1647], ["C", "1c", "2/3", "1/3", 0.4162], ["C", "1c", "2/3", "1/3", 0.914]], "relaxed_in": "r²SCAN", "starting_structure": "a calculated one from the Open Quantum Materials Database"}, "ground_state": {"method": "r²SCAN", "program": "dft", "energy_above_hull_meV_per_atom": 53, "magnetic_order": "antiferromagnetic"}, "notes_on_the_results": {"notes": ["With 2% less and more volume (steps of 0.02 in ln V), and the shape and atoms relaxed, in the same magnetic order, the pressure changes by +3.58 and −3.29 GPa, which is a bulk modulus of 172 GPa. Each 1% of volume changes a by 0.34% and c by 0.32%.", "The integral of the spin density's size, which is 0.33 μB per atom, changes by −7.13% when squeezed and by +6.52% when stretched, so d ln m/d ln V is 3.41.", "The remaining notes are on the crystal's structure and ground state.", "A non-collinear magnetic order, of which none was calculated, is likely to be lower."]}, "run_times": {"this_property": ["r²SCAN relaxation in a fixed cell, 7 runs (32 atoms, 240 k-points, spin-polarised): from 1.8 min to 6.1 min (both of those: 4 steps) on 16 vCPUs, summing to 27 min."]}}